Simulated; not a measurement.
{"formula": "Sr2Ir4SbAs3", "space_group": "P-4m2", "property": "Bader charges", "method": {"name": "r²SCAN, with Bader's analysis of the density", "program": "our DFT code", "known_error": "In our tests on over 100 crystals, our DFT code's and VASP's mean charges of an element differed by 0.01 e in the median, and by about 0.3 e at most, in perchlorates, where our DFT code's match a calculation with all the electrons."}, "notes": ["Sites are numbered by element in the order of the structure's list, and are given only where an element's atoms differ by 0.05 e or more.", "A Bader charge is not an oxidation state: in a salt it's usually smaller, and in an alloy it also counts how the atoms share the space.", "Our own script averages the atoms' charges, and gives any maximum of the density on a bond between two like atoms of a non-metal or metalloid to those atoms.", "Electrons between the atoms, as in an electride, count as an atom's unless the density has a maximum there.", "The values leave out spin–orbit coupling."], "structure": {"cell": {"a": 4.341, "c": 10.362}, "sites": [["Sr", "2g", 0, 0.5, 0.2471], ["Ir", "1a", 0, 0, 0], ["Ir", "1b", 0.5, 0.5, 0], ["Ir", "2g", 0, 0.5, 0.6314], ["Sb", "1c", 0.5, 0.5, 0.5], ["As", "1d", 0, 0, 0.5], ["As", "2g", 0, 0.5, 0.8683]], "relaxed_in": "r²SCAN", "starting_structure": "a calculated one from the Alexandria database"}, "values": {"mean_charges_e": {"Sr": 1.4, "Ir": -0.78, "Sb": 0.55, "As": -0.08}, "charges_of_unlike_sites_e": {"Ir1": -0.53, "Ir2": -0.53, "Ir3": -1.03}, "mean_basin_volumes_Å3": {"Sr": 17.1, "Ir": 22.3, "Sb": 18.8, "As": 17.7}}, "ground_state": {"method": "r²SCAN", "program": "our DFT code", "energy_above_hull_meV_per_atom": 108, "magnetic_order": "none"}, "run_times": {"this_property": ["Our DFT code, r²SCAN single point with Bader charges (10 atoms, 432 k-points): 42 s on 4 vCPUs (AMD EPYC)."]}}